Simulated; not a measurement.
{"formula": "Ba2MgBiSb", "space_group": "Cmc2_1", "property": "point defect", "of": {"defect": "Li on Mg's site"}, "method": {"name": "HSE06 supercell at one k-point, with the atoms held where r²SCAN+rVV10 left them after a search in PBEsol, and corrected for its size", "program": "VASP 6.6.1, with our DFT code for the band gap and the permittivities, and pydefect 0.10.1 for the correction"}, "notes": ["Charges from +1 to −1 were calculated, in a supercell of 50 atoms whose images lie 12.8 Å apart. There, at one mean-value k-point, away from Γ, VASP relaxed eight defect structures with PBEsol, and then, with r²SCAN+rVV10, the best at each charge that the defect held. A relaxation stops, often at its first step in the second functional, once it is predicted to gain under 4 meV more in the first or 8 meV in the second, and that gain is counted. One that runs out of steps may have up to 50 meV left. The size correction (after Kumagai and Oba) uses a static permittivity of 15.3 to 15.9 by axis.", "Only the nearest neighbours are listed, so longer bonds may be left out.", "A shallow level's depth isn't the hybrid's own, since the model takes its mass and permittivity from the study in r²SCAN.", "The remaining notes are on the crystal's structure and ground state.", "The ground state's two gaps alone don't show whether spin–orbit coupling has inverted the bands.", "Without spin–orbit coupling, the gap in r²SCAN+rVV10 of a compound of Pb, Bi or Po can be far wider than the real one, as it is in PbTe and Bi₂Te₃.", "With spin–orbit coupling a gap in r²SCAN+rVV10 is usually too narrow, unless the bands are inverted, so it needn't be nearer the real one than the gap without."], "caution": "Some of these results are doubtful; see the notes after them.", "structure": {"cell": {"a": 4.957, "b": 18.597, "c": 8.423}, "sites": [["Ba", "4a", 0, 0.033, 0], ["Ba", "4a", 0, 0.2022, 0.3171], ["Mg", "4a", 0, 0.4085, 0.145], ["Bi", "4a", 0, 0.1693, 0.7258], ["Sb", "4a", 0, 0.44, 0.7946]], "relaxed_in": "r²SCAN+rVV10", "starting_structure": "a calculated one from the Open Quantum Materials Database"}, "values": {"host_band_gap_eV": 1.19, "stable_charges": [0, -1], "transition_levels": [{"charges": "0/-1", "above_valence_band_eV": 0.02, "below_conduction_band_eV": 1.17, "kind": "shallow acceptor"}]}, "ground_state": {"method": "r²SCAN+rVV10", "program": "our DFT code", "energy_above_hull_meV_per_atom": 5, "magnetic_order": "none"}, "notes_on_the_results": {"notes": ["VASP then ran HSE06 on two of the defect's structures and on the perfect cell, with the atoms held. Those are the states that were stable in r²SCAN or might become so, and the hybrid hasn't tested any other charge. The valence-band top is the perfect cell's highest level, moved by r²SCAN's step from its k-point to the true top, and the gap of 1.2 eV is HSE06's by our DFT code. These values leave out spin–orbit coupling, which narrows the ground state's gap by 0.30 eV.", "As the Fermi level rises through the gap, the defect's charge goes from 0 to −1. (0/−1) is shallow: no deeper state of its hole was found, and a hydrogen-like model with a calculated band mass of 0.39 free-electron masses binds it by roughly 0.022 eV. No positive state was found to be stable in the gap.", "Counting from the valence-band top, the study from r²SCAN+rVV10's energies, in the same gap, has (0/−1) shallow, about 0.022 eV from the valence-band top by a hydrogen-like model.", "At a charge of −1, it has 2 Bi at 2.94 to 2.97 Å, 2 Sb at 3.06 to 3.18 Å and 2 Ba at 3.53 Å, where Mg had 2 Bi at 2.95 Å, 2 Sb at 3.01 to 3.09 Å and 2 Ba at 3.60 Å.", "In HSE06 some of the charge is in a band at a charge of 0, so that state is left out.", "These further numbers aren't settled. A state at a charge of 0 isn't counted, since some of the charge is in a band. If it is counted, then by HSE06's own states, at 0 and −1, (0/−1) lies 0.04 eV above the valence-band top. The energy of so spread a hole depends on the cell. At its one k-point, the perfect crystal's highest filled level lies 0.18 eV below the valence-band top, and the hole gains up to 0.07 eV by exchange with itself.", "Another form of this crystal is 1 meV per atom lower, so this one may be unstable to a distortion that this supercell can't hold."], "on_the_method": {"known_error": "Only two deep acceptors' levels were checked, which were 0.06 and 0.13 eV deeper than measured."}}, "run_times": {"this_property": ["Our DFT code, r²SCAN single point, 2 runs (10 atoms): 15 s (24 k-points) and 37 s (144 k-points) on 4 vCPUs (AMD EPYC).", "Our DFT code, r²SCAN single point with band energies, 2 runs (10 atoms, 24 k-points): 18 s (bands at 9 k-points) and 37 s (bands at 47 k-points) on 4 vCPUs (AMD EPYC).", "Our DFT code, HSE06 single point with band energies (10 atoms, 48 k-points, bands at 2 k-points): 1.8 min on 32 vCPUs (AMD EPYC).", "Our DFT code, r²SCAN single point with band energies (10 atoms, 48 k-points, bands at 4 k-points): 18 s on 4 vCPUs (AMD EPYC).", "Our DFT code, r²SCAN DFPT Γ-point phonons, permittivity and Born charges with their ground state (10 atoms, 60 k-points, 225-point k-mesh for the density and further k-points of its own for the field's response): 2.5 min on 16 vCPUs (AMD EPYC).", "pydefect, finite-size charge corrections, 9 runs: 1 to 2 s each on 4 vCPUs (AMD EPYC), summing to 14 s.", "Its runs, timed or not, include those on the perfect crystal, and the semilocal search for the defect's structures."]}}